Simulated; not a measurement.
{"formula": "Cr3Te4", "space_group": "C2/m", "property": "magnetic ground state among collinear orders", "method": {"name": "r²SCAN+rVV10", "program": "dft", "known_error": "On metals of V to Ni other than oxides and halides in our tests, it told rightly whether a magnet has a net moment or is an antiferromagnet in 82 of 96, made strong magnets' net moments 14% too large on average, and gave moments to 13 of 22 that have no magnetic order."}, "notes": ["The moments are spins alone, and a site's is that within a sphere whose radius is about 0.4 of its atom's shortest bond.", "A label such as Cr1 counts that element's sites, in the structure's order.", "The values with spin–orbit coupling rest on a further run, with no atom moved and the spins started along c. All the others leave it out.", "The polarisation is averaged over about 0.1 eV.", "Moments that are too large can reverse the polarisation's sign, as they do in iron.", "In our tests, without rVV10, r²SCAN made most magnetic metals' net moments too large, a few by over half. A weak moment can be several times too large, and even a large one may not be real.", "r²SCAN's large moments on Cr made several metals' volumes over 5% too large in our tests."], "caution": "Some of these results are doubtful; see the notes after them.", "values": {"magnetic_order": "ferromagnetic", "kind_of_order_is_decided_in_this_method": true, "net_moment_μB_per_formula_unit": 10.0, "magnetisation_T": 0.68, "site_moments_μB": {"Cr1": 3.53, "Cr2": 3.35, "Te1": -0.2, "Te2": -0.18}, "spin_polarisation_at_fermi_level_percent": 99, "with_spin_orbit": {"sizes_of_spin_moments_μB": {"Cr": {"from": 3.36, "to": 3.54}, "Te": 0.19}, "net_spin_moment_μB_per_formula_unit": 10.05}, "without_it_on_the_same_k_points": {"sizes_of_spin_moments_μB": {"Cr": {"from": 3.35, "to": 3.53}, "Te": 0.19}, "net_spin_moment_μB_per_formula_unit": 10.01}, "list_of_orders": [{"order": "parallel spins", "energy_meV_per_magnetic_atom": 0}, {"order": "spins opposed in none of the Cr1–Cr2 pairs at 3.24 Å, none of the Cr2–Cr2 pairs at 3.78 Å, all at 4.23 Å and none of the Cr1–Cr2 pairs at 5.13 Å", "energy_meV_per_magnetic_atom": 32}, {"order": "spins opposed in half of the Cr1–Cr2 pairs at 3.24 Å, none of the Cr2–Cr2 pairs at 3.78 Å, none at 4.23 Å and half of the Cr1–Cr2 pairs at 5.13 Å", "energy_meV_per_magnetic_atom": 72}, {"order": "spins opposed in all of the Cr1–Cr2 pairs at 3.24 Å, all of the Cr2–Cr2 pairs at 3.78 Å, none at 4.23 Å and all of the Cr1–Cr2 pairs at 5.13 Å", "energy_meV_per_magnetic_atom": 97}]}, "measured": ["The measured magnetic order is ferromagnetic, with a weak antiferromagnetic component (Bertaut et al., Journal de Physique, 1964).", "A real order can be non-collinear, or repeat over a longer distance than any of the few arrangements that are calculated.", "Measured: saturation moment per atom 0.986 μB (monoclinic).", "Measured: saturation moment per atom 0.857 μB (approximate, printed per Cr atom)."], "structure": {"cell": {"a": 14.121, "b": 3.978, "c": 6.935, "beta": 118.01}, "sites": [["Cr", "2a", 0, 0, 0], ["Cr", "4i", 0.2591, 0, 0.2777], ["Te", "4i", 0.1209, 0, 0.4532], ["Te", "4i", 0.367, 0, 0.0268]], "relaxed_in": "r²SCAN+rVV10", "starting_structure": "a calculated one from the Materials Project"}, "ground_state": {"method": "r²SCAN+rVV10", "program": "dft", "energy_above_hull_meV_per_atom": 0}, "notes_on_the_results": {"notes": ["By their coarse meshes of k-points, the list's energies can be several meV off.", "This is the lowest state found from 14 collinear starts. The list's distances and energies, per Cr, are from rougher runs with fewer k-points, on the structure relaxed from parallel spins. With the two compared states relaxed and with the full k-points, the best other state lies 30 meV per Cr higher. The list leaves out further states, from +95 up.", "The minority spin has a gap of 0.55 eV, with the Fermi level within 0.05 eV of its lower edge."]}}